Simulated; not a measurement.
{"formula": "Cd4AsTe2I", "space_group": "I-42m", "property": "orbital make-up of the electronic states", "method": {"name": "r²SCAN+rVV10, with Löwdin's projections of the states", "program": "our DFT code", "known_error": "In our tests on 61 crystals, our DFT code and VASP agreed within 0.05 eV on a centre and 1 point on a share nine times in ten, but another choice of orbitals often changes a share by 10 to 60% of itself, and typically moves a centre by 0.1 eV, or by 0.3 for an early metal's d and 0.7 for a metal's p."}, "notes": ["Our DFT code projects the states on free atoms' orbitals, made orthogonal by Löwdin's method, and our own script averages over energy, so counts and shares are approximate.", "A shell's centre is the mean energy of the middle 80% of its filled states, over all its element's atoms, and its marks are the means around their 10% and 90% points. Its count includes its share of the bonds, so a formally empty shell has one too.", "In our tests against measurement (in arXiv:1505.05245 and arXiv:2007.11150), r²SCAN put the d states of Zn and Cd 1.6 to 3.2 eV too high.", "Energies are from the valence-band top, and states are counted down to −17 eV. A shell may have gaps between its marks, so its centre is a mean and needn't be a level. Weight in a distant band can pull a mark far out, and the centre too.", "The shares of the highest filled and the lowest empty state are means over any states that are degenerate with them. Those within 0.3 eV can differ, since a flatter band nearby can outweigh that state.", "These states are calculated without spin–orbit coupling, which would split I 5p and Te 5p.", "The remaining notes are on the crystal's structure and ground state.", "Without spin–orbit coupling, a narrow gap in r²SCAN+rVV10 of a compound of Sb, Te, Hg or Tl can be too wide as well as too narrow.", "With spin–orbit coupling a gap in r²SCAN+rVV10 is usually too narrow, so it needn't be nearer the real one than the gap without."], "caution": "Some of these results are doubtful; see the notes after them.", "structure": {"cell": {"a": 6.471, "c": 12.959}, "sites": [["Cd", "8i", 0.2165, 0.2165, 0.125], ["As", "2a", 0, 0, 0], ["Te", "4d", 0, 0.5, 0.25], ["I", "2b", 0, 0, 0.5]], "relaxed_in": "r²SCAN+rVV10", "starting_structure": "a calculated one from the Alexandria database"}, "values": {"filled_shells": {"Cd 4d": {"electrons_per_atom": 10.0, "centre_eV": -8.22, "lower_mark_eV": -8.4, "upper_mark_eV": -7.8}, "As 4s": {"electrons_per_atom": 1.8, "centre_eV": -9.94, "lower_mark_eV": -10.7, "upper_mark_eV": -6.1}, "As 4p": {"electrons_per_atom": 4.6, "centre_eV": -1.4, "lower_mark_eV": -4.5, "upper_mark_eV": -0.4}, "Te 5s": {"electrons_per_atom": 1.9, "centre_eV": -10.77, "lower_mark_eV": -11.1, "upper_mark_eV": -7.3}, "Te 5p": {"electrons_per_atom": 5.1, "centre_eV": -1.98, "lower_mark_eV": -4.3, "upper_mark_eV": -0.6}, "I 5p": {"electrons_per_atom": 5.6, "centre_eV": -2.88, "lower_mark_eV": -4.1, "upper_mark_eV": -1.5}}, "shares_within_0.3_eV_of_the_valence_band_top_percent": {"Te 5p": 44, "As 4p": 39, "I 5p": 7, "Cd 4d": 4, "the rest": 6}, "shares_within_0.3_eV_of_the_conduction_band_bottom_percent": {"Te 5s": 12, "As 4s": 10, "Te 5p": 5, "As 4p": 3, "I 5p": 2, "Cd 4d": 1, "the rest": 67}, "shares_of_the_highest_filled_state_percent": {"Te 5p": 49, "As 4p": 31, "I 5p": 12, "Cd 4d": 4, "the rest": 4}, "shares_of_the_lowest_empty_state_percent": {"Te 5s": 14, "As 4s": 11, "the rest": 74}}, "ground_state": {"method": "r²SCAN+rVV10", "program": "our DFT code", "energy_above_hull_meV_per_atom": 15, "magnetic_order": "none"}, "notes_on_the_results": {"notes": ["At the conduction-band bottom the band is so light that few k-points lie near it, so the shares within 0.3 eV of it may be off by 10 points.", "The rest of the states lies in shells that aren't named, such as most elements' outer s, or in no orbital, as between the atoms. At the conduction-band bottom it is so large that the named shells are a poor description. Most metals' empty p shells aren't projected on, so their neighbours' counts and shares take in part of that weight."]}, "run_times": {"this_property": ["Our DFT code, r²SCAN+rVV10 single point with density of states (8 atoms, 5×5×5 k-mesh, 10×10×10 k-mesh for the density of states): 70 s on 16 vCPUs (Intel Xeon)."]}}